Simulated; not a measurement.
{"formula": "ZrVW", "space_group": "Imma", "property": "relaxed structure and formation energy", "method": {"name": "r²SCAN", "program": "dft", "known_error": "On magnetic metals in our tests, it missed measured formation enthalpies by 0.08 eV per atom and volumes by 2% on average. Its competing phases and elements may have used any of our builds. Put on one zero, their energies agreed within 0.13 meV per atom in nine of ten, but about one magnetic run in fifty ended in another state."}, "notes": ["A learned potential took the relaxation's first steps, and DFT finished it. No distortion of lower symmetry was looked for, except any that an order of spins or orbitals brings, so the crystal may be unstable against one.", "The values with spin–orbit coupling rest on a further run, with no atom moved and the spins started along c. All the others leave it out.", "The hull is built from a list of measured and predicted phases of these elements, in the same method. Most of those were relaxed by a learned potential and then loosely by DFT, which in a few left the potential's cell as it was.", "In our tests the cohesive energies of 22 transition metals missed by 0.4 eV per atom on average, and a compound carries its elements' errors in proportion.", "The states at the Fermi level are averaged over about 0.1 eV.", "The formation energy is relative to ω-Zr (lower in r²SCAN than its usual form), bcc V and bcc W.", "Our list of phases has no other structure of this formula, so none was compared.", "The relaxed crystal is itself among the listed phases, one from the Materials Project."], "caution": "Some of these results are doubtful; see the notes after them.", "structure": {"cell": {"a": 5.272, "b": 5.334, "c": 7.453}, "sites": [["Zr", "4e", 0, 0.25, 0.625], ["V", "4a", 0, 0, 0], ["W", "4c", 0.25, 0.25, 0.25]], "relaxed_in": "r²SCAN", "before_relaxation": {"source": "a calculated one from the Materials Project", "space_group": "Imma", "cell": {"a": 5.28, "b": 5.327, "c": 7.459}, "sites": [["Zr", "4e", 0, 0.25, 0.6251], ["V", "4a", 0, 0, 0], ["W", "4c", 0.25, 0.25, 0.25]]}}, "values": {"formation_energy_eV_per_atom": -0.067, "energy_above_hull_meV_per_atom": 11, "cohesive_energy_eV_per_atom": 6.18, "band_gap_eV": 0.0, "states_at_fermi_level_per_eV_per_atom": 1.17, "unenhanced_sommerfeld_coefficient_mJ_per_K2_per_mol_of_atoms": 2.76, "density_g_per_cm3": 10.33, "volume_Å3_per_atom": 17.47, "magnetic_order": "antiferromagnetic", "kind_of_order_is_decided_in_this_method": false, "net_moment_μB_per_formula_unit": 0.0, "formation_energy_with_spin_orbit_eV_per_atom": -0.063, "band_gap_with_spin_orbit_eV": 0.0, "states_at_fermi_level_with_spin_orbit_per_eV_per_atom": 1.16, "dimensions_of_bonding": 3, "is_polar": false, "nearest_neighbours_Å": {"V–W": 2.64, "W–W": 2.64, "Zr–W": 3.09}, "neighbours": {"Zr": "6 W (2 at 3.09 and 4 at 3.12 Å), 6 V at 3.10 Å and 4 Zr (2 at 3.23 and 2 at 3.25 Å)", "V": "4 W at 2.64 Å, 2 V at 2.67 Å and 6 Zr at 3.10 Å [icosahedron]", "W": "2 W at 2.64 Å, 4 V at 2.64 Å and 6 Zr (2 at 3.09 and 4 at 3.12 Å) [icosahedron]"}, "lowest_mixture_of_other_formulas": [{"formula": "Zr2VW3", "space_group": "R-3m", "share_of_atoms": 0.632, "formation_energy_eV_per_atom": -0.116, "structure_is_from": "our own calculations"}, {"formula": "V13W", "space_group": "P2/m", "share_of_atoms": 0.246, "formation_energy_eV_per_atom": -0.022, "structure_is_from": "our own calculations"}, {"formula": "Zr", "share_of_atoms": 0.123}], "energy_above_that_mixture_meV_per_atom": 11}, "notes_on_the_results": {"notes": ["The magnetic order is undecided, since the lowest states are too close to rank with confidence. DFT often gives a metal weak moments that the real one lacks, so this one's may not be real."]}, "run_times": {"relaxation_and_ground_state": ["The learned potential PET-OMat, first guess at the structure, which DFT may not use (6 atoms): 10 s on 4 vCPUs (Intel Xeon).", "r²SCAN single point, 15 runs: from 4 s (6 atoms, 384 k-points, light settings) to 56 s (6 atoms, 10×10×10 k-mesh, spin-polarised) on 4 vCPUs, summing to 5.2 min.", "r²SCAN single point (6 atoms, 10×10×10 k-mesh, spin-polarised): 12 s on 16 vCPUs (AMD EPYC).", "r²SCAN relaxation, 5 runs (6 atoms): from 27 s to 79 s (both of those: 7×7×7 k-mesh, spin-polarised, 5 steps) on 4 vCPUs, summing to 3.6 min.", "r²SCAN relaxation (6 atoms, 10×10×10 k-mesh, spin-polarised, 4 steps): 4 s on one H100 GPU.", "r²SCAN single point with band energies (6 atoms, 10×10×10 k-mesh, bands at 552 k-points, spin-polarised): 92 s on 4 vCPUs (Intel Xeon 6975P-C).", "r²SCAN single point with density of states (6 atoms, 192 k-points, 1,536-point k-mesh for the density of states, spin-polarised): 77 s on 4 vCPUs (Intel Xeon Platinum 8259CL).", "r²SCAN+SOC single point with density of states (6 atoms, 192 k-points, 1,536-point k-mesh for the density of states): 5.8 min on 4 vCPUs (Intel Xeon 6975P-C).", "Together these used 73 vCPU-minutes and 4 s of an H100."]}}